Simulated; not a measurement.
{"formula": "Ca3GaAs3", "space_group": "Pnma", "property": "elastic stiffness", "method": {"name": "r²SCAN, from the stresses under strains of about 1% with the atoms relaxed, at 0 K", "program": "dft", "known_error": "In our tests of r²SCAN on semiconductors and insulators without moments, the bulk modulus was typically 6% from the measured one (167 crystals), and the shear modulus 4%, mostly too high (57)."}, "notes": ["The constants are the independent ones, in Voigt's notation, with x along a and y in the plane of a and b.", "The first three moduli are a polycrystal's, as Hill's means of Reuss's and Voigt's bounds, and they give the sound speeds and the Debye temperature. The hydrostatic bulk modulus is a single crystal's, in the limit of zero pressure. The minimum conductivity is Cahill's estimate of what vibrations alone would carry in the same solid fully disordered, at high temperature, and isn't the crystal's.", "An elastically stable crystal can still have unstable vibrations."], "structure": {"cell": {"a": 12.216, "b": 4.192, "c": 13.42}, "sites": [["Ca", "4c", 0.0647, 0.25, 0.1084], ["Ca", "4c", 0.2733, 0.25, 0.2847], ["Ca", "4c", 0.3526, 0.25, 0.9991], ["Ga", "4c", 0.0625, 0.25, 0.7025], ["As", "4c", 0.0421, 0.25, 0.3506], ["As", "4c", 0.1057, 0.25, 0.8864], ["As", "4c", 0.2483, 0.25, 0.6225]], "relaxed_in": "r²SCAN", "starting_structure": "a calculated one from the Materials Project"}, "values": {"bulk_modulus_GPa": 49.7, "shear_modulus_GPa": 32.5, "young_modulus_GPa": 80.0, "poisson_ratio": 0.23, "elastically_stable": true, "elastic_constants_GPa": {"C11": 82.5, "C12": 32.3, "C13": 29.1, "C22": 111, "C23": 27.3, "C33": 80.6, "C44": 35.1, "C55": 33.6, "C66": 33.1}, "density_g_per_cm3": 4.01, "hydrostatic_bulk_modulus_GPa": 49.2, "bulk_modulus_bounds_GPa": [49.2, 50.2], "shear_modulus_bounds_GPa": [32.2, 32.7], "universal_anisotropy_index": 0.11, "bulk_over_shear_modulus": 1.53, "young_moduli_along_x_y_z_GPa": [67.1, 95.1, 67.8], "linear_compressibilities_along_x_y_z_per_TPa": [7.36, 4.86, 8.1], "longitudinal_sound_speed_km_per_s": 4.82, "transverse_sound_speed_km_per_s": 2.85, "mean_sound_speed_km_per_s": 3.15, "debye_temperature_K": 323, "minimum_lattice_thermal_conductivity_W_per_m_K": 0.69}, "measured": ["Measured: density 4.02 g/cm³ (orthorhombic, calculated from X-ray cell)."], "ground_state": {"method": "r²SCAN", "program": "dft", "energy_above_hull_meV_per_atom": 0, "magnetic_order": "none"}, "notes_on_the_results": {"notes": ["The remaining notes are on the crystal's structure and ground state.", "At its size, the gap in r²SCAN is typically 20 to 40% too narrow, by our tests, and can be under half the real one."]}, "run_times": {"this_property": ["r²SCAN relaxation in a fixed cell for the elastic constants, 7 runs (28 atoms, 90 k-points): from 66 s (3 steps) to 2.7 min (5 steps) on 16 vCPUs, summing to 11 min."]}}